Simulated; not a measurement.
{"formula": "LiSnCl3", "space_group": "R3c", "property": "refractive index and optical absorption", "method": {"name": "r²SCAN+rVV10 by independent particles, moved to HSE06's gap, without excitons, local fields, phonons or spin–orbit coupling", "program": "dft", "known_error": "In our tests on 54 crystals with direct gaps over 1.2 eV, it missed the refractive index measured below the gap by 3% on average, while Abbe numbers were about a quarter too high, and absorption near the edge was often only half the measured."}, "notes": ["The onsets rest on HSE06's gap, which is too narrow in such halides, and leave out excitons, which lower a real edge and so take back part of that error. In our tests on five, that gap lay from 1.5 eV under the measured edge of absorption to 0.3 above it.", "If this is a halide perovskite, its gap with the coupling is far too narrow: in our tests by 0.5 eV with germanium, and in static cubic cells by 1.1 to 2.1 with tin and 1.5 with lead.", "Coordinates of k are in the reciprocal axes of the conventional cell.", "The remaining notes are on the crystal's structure and ground state.", "The gap of a halide in r²SCAN+rVV10 is typically 25 to 35% too narrow, by our tests."], "structure": {"cell": {"a": 6.91, "c": 17.615}, "sites": [["Li", "6a", 0, 0, 0], ["Sn", "6a", 0, 0, 0.1951], ["Cl", "18b", 0.0125, 0.4348, 0.2636]], "relaxed_in": "r²SCAN+rVV10", "starting_structure": "a calculated one from the Materials Project"}, "values": {"refractive_index_at_long_wavelengths": 1.97, "electronic_permittivity": 3.86, "refractive_index_at_589_nm": 2.03, "refractive_index_at_589_nm_by_polarisation": {"across c": 2.04, "along c": 2.01}, "birefringence_at_long_wavelengths": 0.016, "birefringence_at_589_nm": 0.023, "abbe_number": 21, "onset_of_direct_absorption_at_1_per_μm_eV": 4.66, "onset_above_band_gap_eV": 0.06, "onset_of_direct_absorption_at_10_per_μm_eV": 4.7, "direct_absorption_at_589_nm_per_μm": 0, "efficiency_of_an_ideal_solar_cell_0.5_μm_thick_by_direct_absorption_percent": 0.0}, "ground_state": {"method": "r²SCAN+rVV10", "program": "dft", "energy_above_hull_meV_per_atom": 19, "magnetic_order": "none"}, "notes_on_the_results": {"notes": ["Every transition is moved up by 0.61 eV, which makes the least direct gap 4.66 eV, as in HSE06. The band gap in HSE06 is 4.59 eV, and without phonons nothing is absorbed between the two.", "The transition across r²SCAN+rVV10's least direct gap, at the zone-boundary point k = (0, 0.5, 1), is allowed: its Kane energy 2|p|²/m is 1.62 eV, as a mean over polarisations (2.1 across c and 0.69 along c).", "Up to 12 eV, the mean ε₂, smoothed by 0.1 eV, has 5 peaks, of which the lowest in energy and the most prominent are 5.1 at 5.1 eV, 5.8 at 6.0 eV, 4.9 at 7.1 eV and 4.5 at 10.4 eV."]}, "run_times": {"this_property": ["HSE06 single point with band energies (10 atoms, 3×3×3 k-mesh, bands at 4 k-points): 12 s on 16 vCPUs (Intel Xeon 6975P-C).", "r²SCAN+rVV10 single point with independent-particle optics (10 atoms, 4×4×4 k-mesh, 83 bands, k·p interpolation between the k-points): 33 s on 4 vCPUs (Intel Xeon).", "r²SCAN+rVV10 single point with independent-particle optics (10 atoms, 4×4×4 k-mesh, 1 k-point for the optics, 23 empty bands): 28 s on 4 vCPUs (Intel Xeon).", "Together these used 7.3 vCPU-minutes."]}}